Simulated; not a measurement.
{"material": "amorphous Si₈₁Ba₁₉ oxide", "family": "silicate glasses and oxynitrides", "design": {"base": "Si", "second": "Ba", "second_percent": 19, "third": null, "third_percent": 0, "fourth": null, "fourth_percent": 0, "nitrogen": 0}, "nominal_atomic_percent": {"Ba": 6.76, "O": 64.41, "Si": 28.83}, "method": "The learned potential PET-MAD-S 1.6 cooled 6 melts of about 101 atoms (starting temperature 4100 to 4500 K) at 89 to 99 K/ps, with its pressure corrected to DFT's, to 45% of their starting temperature, and then to 300 K in a few ps. r²SCAN+rVV10 then relaxed each glass's atoms and volume at 0 K. Springs kept the hot anions from pairing. So fast a quench leaves more disorder than a real glass has, and the composition may really crystallise or unmix. VASP then calculated the cells in r²SCAN+rVV10 at one k-point, without spin. A cell counts as relaxed if no force is over 0.15 eV/Å. A learned potential proposes how the ions follow a strain or a field, and directions in which it slides are pinned. That can leave one cell's modulus a fifth too high. The moduli are Voigt's averages, an upper bound. Neighbours are counted within 1.32 times the cation's usual distance to its three nearest anions, and their means are over the cations. The mean bond length averages each kind of bond's median. The formation energy is from the elements' crystals and molecules, whose runs had their own cutoff and k-meshes, with no correction. The electrons' responses are plain r²SCAN's. The spectrum is of independent electrons on a finer mesh, with the empty bands raised by HSE06's shift. Tauc's line is fitted where α is 30,000 to 200,000 per cm, and no gap is given where it ends well below the cells' lowest transitions. The index is at 633 nm, from ε∞ in a finite field, with that spectrum's dispersion.", "check_against_measurements": {"summary": "Against measurements on dense films and bulk glasses of oxides and oxynitrides, this method's mean error, and its root-mean-square error in a change, were: density 1% low and 5% (45 cases); Young's modulus 18% low and 21% (29 cases); index 1% high and 3% (34 cases); dielectric constant κ 3% low and 37% (76 cases); Tauc gap 13% low and 23% (31 cases, and 1 with no value). Over amorphous materials of all sorts, they were 1% high and 2% for 50 bond lengths, and 1% high and 13% for 53 coordination numbers. No formation energy or thermal conductivity was compared.", "properties": {"density": {"bar": "met", "least_change_taken_as_resolved": "12%"}, "Young's modulus": {"bar": "missed, with an error in a change of 21% (23% among films), against a bar of 11% and 64% for predicting no change", "least_change_taken_as_resolved": "26%"}, "refractive index": {"bar": "missed, with an error in a change of 4.1% among films, against a bar of 3.5% and 19% for predicting no change", "least_change_taken_as_resolved": "7%"}, "dielectric constant κ": {"bar": "missed, with an error in a change of 37% (45% among films), against a bar of 15% and 90% for predicting no change", "least_change_taken_as_resolved": "57%"}, "Tauc gap": {"bar": "missed, with an error in a change of 23%, against a bar of 9% and 39% for predicting no change", "least_change_taken_as_resolved": "26%"}, "mean bond length": {"bar": "missed, with an error in a change of 2.7% among films, against a bar of 2% and 22% for predicting no change", "least_change_taken_as_resolved": "4%"}, "mean coordination number": {"bar": "missed, with an error in a change of 13% (15% among films), against a bar of 10% and 69% for predicting no change", "least_change_taken_as_resolved": "17%"}}}, "density_g_per_cm3": {"mean": 2.976, "standard_error": 0.058, "cells": 6}, "youngs_modulus_gpa": {"mean": 60.081, "standard_error": 3.106, "cells": 6}, "refractive_index": {"mean": 1.538, "standard_error": 0.008, "cells": 4}, "static_dielectric_constant": {"mean": 5.797, "standard_error": 0.159, "cells": 4}, "tauc_gap_ev": {"mean": 6.479, "standard_error": 0.056, "cells": 4}, "mean_coordination": {"mean": 4.619, "standard_error": 0.034, "cells": 6}, "mean_bond_length_angstrom": {"mean": 1.986, "standard_error": 0.01, "cells": 6}, "formation_energy_ev_per_atom": {"mean": -3.051, "standard_error": 0.005, "cells": 6}, "reuss_lower_bound_on_youngs_modulus_gpa": 52.79, "neighbours": {"Ba": {"O": {"number": 7.195, "median_distance_angstrom": 2.839}}, "O": {"Ba": {"number": 0.758, "median_distance_angstrom": 2.839}, "Si": {"number": 1.794, "median_distance_angstrom": 1.626}}, "Si": {"O": {"number": 4.011, "median_distance_angstrom": 1.626}}}, "spectrum": {"note": "Near and below the gap it includes the defect states that so fast a quench leaves.", "photon_energy_ev": [5.5, 6.0, 6.5, 7.0, 7.5, 8.0, 8.5, 9.0, 9.5], "epsilon_2": [0.007, 0.019, 0.062, 0.12, 0.208, 0.383, 0.691, 1.006, 1.346]}, "notes_on_the_results": {"remarks": ["HSE06's highest filled and lowest empty levels at Γ, which may be a defect's, lie 5.34, 5.28, 5.54, 4.75 eV apart in the cells. It puts the six levels on each side of the gap 1.03 eV further apart, on average, than r²SCAN does.", "Tauc's line is fitted to the cells' mean r²SCAN spectrum of independent electrons, raised by that much, where α is 30,000 to 200,000 cm⁻¹. α first reaches 10,000 cm⁻¹ at 6.45 eV and 100,000 cm⁻¹ at 8.15 eV.", "The cells' own indices are 1.542, 1.529, 1.558, 1.523, and those cells' mean density is 2.937 g/cm³."]}, "run_times": ["melt and quench on the learned potential PET-MAD-S 1.6 (with VASP's single points, to correct its pressure), 6 runs (99 to 101 atoms): 5,022 to 6,612 s each on 4 vCPUs (AMD EPYC).", "r²SCAN+rVV10 relaxation in VASP, 6 runs (99 to 101 atoms): 359 to 1,513 s each on 16 vCPUs (AMD EPYC, Intel Xeon).", "r²SCAN response to a field in VASP, 4 runs (99 to 101 atoms): 943 to 3,124 s each on 16 vCPUs (AMD EPYC, Intel Xeon).", "r²SCAN+rVV10 force constants in VASP, 4 runs (99 to 101 atoms): 299 to 1,039 s each on 16 vCPUs (AMD EPYC, Intel Xeon).", "r²SCAN+rVV10 elastic constants in VASP, 6 runs (99 to 101 atoms): 711 to 1,891 s each on 16 vCPUs (AMD EPYC, Intel Xeon).", "HSE06 levels in VASP, 4 runs (99 to 101 atoms): 129 to 239 s each on 16 vCPUs (AMD EPYC, Intel Xeon).", "r²SCAN optical spectrum in VASP, 4 runs (99 to 101 atoms): 282 to 1,017 s each on 16 vCPUs (AMD EPYC).", "r²SCAN response to a field in VASP (again, by damped steps, as the Born charges had missed their sum rule), 2 runs (99 to 101 atoms): 959 to 4,620 s each on 16 vCPUs (AMD EPYC)."]}